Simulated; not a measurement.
{"formula": "Ba3B6O11(OH)2", "space_group": "Pc", "property": "relaxed structure and formation energy", "method": {"name": "r²SCAN", "program": "dft", "known_error": "On oxides and halides in our tests, it missed measured formation enthalpies by 0.07 eV per atom and volumes by 1% on average. Its competing phases and elements may have used any of our builds. Put on one zero, their energies agreed within 0.13 meV per atom in nine of ten, but about one magnetic run in fifty ended in another state."}, "notes": ["The hull is built from a list of measured and predicted phases of these elements, in the same method. Most of those were relaxed by a learned potential and then loosely by DFT, which in a few left the potential's cell as it was.", "A label such as Ba1 counts that element's sites, in the structure's order.", "The formation energy is relative to bcc Ba, H₂ molecules, α-rhombohedral B and O₂ molecules.", "Our list of phases has no other structure of this formula, so none was compared.", "The gap in r²SCAN is typically 20 to 30% too narrow, by our tests."], "values": {"formation_energy_eV_per_atom": -2.697, "energy_above_hull_meV_per_atom": 0, "cohesive_energy_eV_per_atom": 6.23, "band_gap_eV": 5.46, "gap_is_direct": true, "least_direct_gap_eV": 5.46, "density_g_per_cm3": 4.11, "volume_Å3_per_atom": 11.56, "magnetic_order": "none", "dimensions_of_bonding": 3, "is_polar": true, "nearest_neighbours_Å": {"H–O": 0.98, "B–O": 1.33, "Ba–O": 2.7}, "neighbours": {"Ba1": "8 O at 2.71 to 3.09 Å [1 more O at 3.41 Å]", "Ba2": "10 O at 2.72 to 3.23 Å", "Ba3": "9 O at 2.70 to 3.10 Å", "H1": "1 O at 1.00 Å, facing 1 O at 1.69 Å (O–H···O 167°)", "H2": "1 O at 0.98 Å, facing 1 O at 1.80 Å (O–H···O 161°)", "B1 and B3": "3 O at 1.33 to 1.41 Å", "B2, B4, B5 and B6": "4 O at 1.44 to 1.51 Å", "O1, O2, O4, O5, O6, O8 and O13": "2 B at 1.39 to 1.51 Å (123 to 129° apart) and 2 Ba at 2.70 to 3.03 Å", "O3": "1 B at 1.34 Å and 3 Ba (1 at 2.71, 1 at 2.80 and 1 at 3.10 Å)", "O7": "1 B at 1.33 Å and 2 Ba at 2.70 and 3.23 Å", "O9 and O12": "1 H at 0.98 to 1.00 Å, 1 B at 1.48 to 1.50 Å and 2 Ba at 2.70 to 2.98 Å", "O10": "2 B at 1.46 Å (120° apart) and 2 Ba at 2.88 and 3.12 Å", "O11": "2 B at 1.46 and 1.48 Å (124° apart) and 1 Ba at 2.74 Å"}, "shortest_distances_of_other_pairs_Å": {"Ba–B": 3.15, "Ba–Ba": 3.98}, "lowest_mixture_of_other_formulas": [{"formula": "BaB2O4", "space_group": "P2_1/c", "share_of_atoms": 0.583, "formation_energy_eV_per_atom": -2.903, "structure_is_from": "our own calculations"}, {"formula": "BaB2O3(OH)2", "space_group": "P2/c", "share_of_atoms": 0.417, "formation_energy_eV_per_atom": -2.376, "structure_is_from": "the Materials Project"}], "energy_above_that_mixture_meV_per_atom": -14}, "measured": ["Measured at 298 K: a = 6.958 Å, b = 7.024 Å, c = 11.346 Å and β = 90.10° (Heyward et al., Inorganic Chemistry, 2012; COD 4328763). The relaxed volume is 0.1% larger. In the measured cell, the relaxed fractional coordinates put every atom but H within 0.03 Å of its measured place, and every H within 0.45 Å. A measured place of H is often rough, above all where it was found with X-rays, which hardly see H and put it too near the atom that it is bonded to.", "Measured: volume 11.55 Å³/atom (298 K, diffraction)."], "structure": {"cell": {"a": 6.97, "b": 7.031, "c": 11.327, "beta": 90.2}, "sites": [["Ba", "2a", 0, 0.1451, 0], ["Ba", "2a", 0.2991, 0.2489, 0.673], ["Ba", "2a", 0.6217, 0.2318, 0.2899], ["H", "2a", 0.6217, 0.0653, 0.5855], ["H", "2a", 0.8641, 0.3762, 0.8223], ["B", "2a", 0.1699, 0.2573, 0.2894], ["B", "2a", 0.3118, 0.4958, 0.9304], ["B", "2a", 0.4893, 0.185, 0.9715], ["B", "2a", 0.6519, 0.4942, 0.0293], ["B", "2a", 0.8049, 0.2598, 0.6633], ["B", "2a", 0.9773, 0.3542, 0.4713], ["O", "2a", 0.0181, 0.2283, 0.3667], ["O", "2a", 0.1398, 0.4782, 0.5], ["O", "2a", 0.2106, 0.1375, 0.2011], ["O", "2a", 0.2852, 0.4189, 0.3098], ["O", "2a", 0.346, 0.2884, 0.9129], ["O", "2a", 0.4758, 0.4167, 0.4868], ["O", "2a", 0.494, 0.0041, 0.4645], ["O", "2a", 0.6261, 0.2838, 0.0374], ["O", "2a", 0.6713, 0.0932, 0.6664], ["O", "2a", 0.702, 0.4391, 0.6474], ["O", "2a", 0.8082, 0.4692, 0.4442], ["O", "2a", 0.9079, 0.2651, 0.7778], ["O", "2a", 0.9426, 0.2223, 0.5685]], "relaxed_in": "r²SCAN", "before_relaxation": {"source": "a measured one from the Crystallography Open Database", "space_group": "Pc", "cell": {"a": 6.958, "b": 7.024, "c": 11.346, "beta": 90.1}, "sites": [["Ba", "2a", 0, 0.1438, 0], ["Ba", "2a", 0.3008, 0.25, 0.6749], ["Ba", "2a", 0.6245, 0.2336, 0.2903], ["H", "2a", 0.6796, 0.0454, 0.5901], ["H", "2a", 0.901, 0.3954, 0.7946], ["B", "2a", 0.1692, 0.2567, 0.2928], ["B", "2a", 0.3106, 0.4974, 0.9311], ["B", "2a", 0.4934, 0.1872, 0.9729], ["B", "2a", 0.6504, 0.4958, 0.032], ["B", "2a", 0.8079, 0.2587, 0.6652], ["B", "2a", 0.9773, 0.3534, 0.475], ["O", "2a", 0.0175, 0.2278, 0.3701], ["O", "2a", 0.1398, 0.4793, 0.501], ["O", "2a", 0.2108, 0.1356, 0.2033], ["O", "2a", 0.284, 0.4194, 0.312], ["O", "2a", 0.3489, 0.2888, 0.9138], ["O", "2a", 0.4759, 0.4159, 0.4884], ["O", "2a", 0.4956, 0.0028, 0.4649], ["O", "2a", 0.6254, 0.2831, 0.0405], ["O", "2a", 0.6726, 0.0899, 0.6679], ["O", "2a", 0.7011, 0.4385, 0.6493], ["O", "2a", 0.8086, 0.4697, 0.4466], ["O", "2a", 0.9082, 0.2641, 0.7798], ["O", "2a", 0.9433, 0.2218, 0.5708]]}}, "notes_on_the_results": {"notes": ["DFT reaches this structure both by itself and after a learned potential has taken the relaxation's first steps. No distortion of lower symmetry was looked for, except any that an order of spins or orbitals brings, so the crystal may be unstable against one.", "Through its 8 O, Ba1 shares edges with 2 Ba and 4 B, and corners with 5 Ba and 6 B. Through its 10 O, Ba2 shares edges with 5 Ba and 6 B, and corners with 1 Ba and 4 B. Through its 9 O, Ba3 shares edges with 3 Ba and 5 B, and corners with 4 Ba and 5 B. Through its 3 to 4 O, each B shares edges with 0 to 4 Ba, and corners with 0 to 6 Ba and 2 to 4 B (B–O–B 120 to 129°).", "The BaB₂O₄ in the mixture lies 8 meV per atom below a measured form, which is in space group R3c (COD 2015570).", "The relaxed crystal is itself among the listed phases, one from the Materials Project, and the Materials Project or the COD lists a sample in its space group.", "No moments survive from a start with parallel spins.", "The band gap is direct, at Γ."]}, "run_times": {"relaxation_and_ground_state": ["The learned potential PET-MAD, first guess at the structure, which DFT may not use (48 atoms): 28 s on 4 vCPUs (AMD EPYC).", "r²SCAN single point, 3 runs (48 atoms): from 20 s (18 k-points, spin-polarised) to 38 s (72 k-points) on 16 vCPUs (AMD EPYC), summing to 83 s.", "r²SCAN relaxation, 2 runs (48 atoms): 16 s (12 k-points, 6 steps) and 22 s (18 k-points, 7 steps) on 16 vCPUs (AMD EPYC).", "r²SCAN single point with band energies, 2 runs (48 atoms, 18 k-points): 20 s (bands at 11 k-points) and 52 s (bands at 63 k-points) on 16 vCPUs (AMD EPYC).", "Together these used 53 vCPU-minutes."]}}